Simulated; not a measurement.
{"formula": "MgPd2Pt5", "space_group": "I4/mmm", "property": "electric field gradients and quadrupole couplings", "method": {"name": "r²SCAN", "program": "our DFT code", "known_error": "These runs use's own PAW data, which differ from the ground state's."}, "notes": ["The gradients are for atoms at rest. Vzz is the tensor's principal value of largest size. A coupling is the size of eQVzz/h, for the isotope's tabulated quadrupole moment Q (Stone, IAEA, INDC(NDS)-0833, 2021). A site's number counts its element's sites in the structure's order.", "Spin–orbit coupling is left out, which can move the gradients at and beside Pt. In our tests it moved some heavy elements' by next to nothing, and Bi's in Bi₂Se₃ by over half."], "caution": "Some of these results are doubtful; see the notes after them.", "values": {"sites": {"Mg": {"Vzz_1e21_V_per_m2": -0.2, "asymmetry": 0.0, "isotope": "25Mg", "quadrupole_coupling_size_MHz": 0.951, "highest_NQR_line_MHz": 0.285}, "Pd": {"Vzz_1e21_V_per_m2": -0.08, "asymmetry": 0.0, "isotope": "105Pd", "quadrupole_coupling_size_MHz": 1.33, "highest_NQR_line_MHz": 0.398}, "Pt1": {"Vzz_1e21_V_per_m2": -3.82, "asymmetry": 0.0, "Vzz_axis": "along c"}, "Pt2": {"Vzz_1e21_V_per_m2": 2.72, "asymmetry": 0.78, "Vzz_axis": "along c"}}}, "structure": {"cell": {"a": 3.904, "c": 15.858}, "sites": [["Mg", "2a", 0, 0, 0], ["Pd", "4e", 0, 0, 0.2538], ["Pt", "2b", 0, 0, 0.5], ["Pt", "8g", 0, 0.5, 0.1231]], "relaxed_in": "r²SCAN", "starting_structure": "a calculated one from the Alexandria database"}, "ground_state": {"method": "r²SCAN", "program": "our DFT code", "energy_above_hull_meV_per_atom": 0, "magnetic_order": "none"}, "notes_on_the_results": {"notes": ["By Löwdin's projections in our DFT code, Pt1's d orbitals hold 9.03 electrons, and dxy + dx²−y² − (dxz + dyz)/2 − dz² is +0.19, with z along the axis of Vzz; Pt2's d orbitals hold 9.04 electrons, and dxy + dx²−y² − (dxz + dyz)/2 − dz² is −0.06, with z along the axis of Vzz. These counts move charge from anions to cations, so they compare only between sites with like neighbours, and to about 0.03 electron. A positive imbalance makes Vzz more positive, but uneven p orbitals, which aren't counted, often outweigh it.", "The gradient at Pd, Pt1 and Pt2 is what is left of large parts that cancel. In our repeats of gradients over 0.3 × 10²¹ V/m² that passed our other checks, our DFT code's and VASP's sizes differed by over a quarter at 3 of 36 sites of Pd.", "At Mg and Pd, a coarser mesh of k-points may change the gradient by up to a quarter, or by 0.04 × 10²¹ V/m² where it is small.", "We haven't compared a gradient at Pt1 and Pt2 with measurement, so the known error doesn't cover it."]}, "run_times": {"this_property": ["Our DFT code, r²SCAN single point with electric field gradients (8 atoms, 3,087 k-points): 39 s on 4 vCPUs (Intel Xeon).", "Our DFT code, r²SCAN single point with electric field gradients on a coarser k-mesh as a check (8 atoms, 1,600 k-points): 49 s on 4 vCPUs (Intel Xeon).", "Our DFT code, r²SCAN single point (8 atoms, 800 k-points): 21 s on 4 vCPUs (AMD EPYC).", "Together these used 7.3 vCPU-minutes."]}}